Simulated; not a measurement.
{"material": "amorphous SiO₂/largely crystalline HfO₂ with an oxide layer of 75% W and 25% Na", "family": "dipole layers between amorphous silica and largely crystalline hafnia", "design": {"dopant": "W", "codopant": "Na", "share": 25}, "added_cations_1e14_per_cm2": {"Na": 1.81, "W": 5.44}, "method": "Learned potentials made this structure. NEP89 quenched the two films, and PET-MAD relaxed them, and then, with every mass set to 25 u, melted the middle of the stack at 5000 K, held it at 3200 K for 4.5 ps, cooled it to 1400 K in 9 ps and then to 100 K, and relaxed it. r²SCAN at 500 eV (PAW, Γ point, dipole correction) then relaxed it for up to 12 steps, towards 0.12 eV/Å. Atoms tagged 0 stayed where the potentials put them, and those tagged 2 moved as one body. The undoped stacks' and crystalline oxides' values were calculated beforehand in the DFT code, with the same PAW files. A threshold shift is the vacuum step of a blank, which is the same stack with a layer of HfO₂, less this stack's.", "check_against_measurements": "This method missed its check: for six elements, differences between mean shifts were 0.32 V off, where 0.25 was allowed and predicting no change gives 0.44. That supports a large change's direction, and not its size. The other quantities are unchecked. No measured shift was compared for Na. No measured shift was compared for W.", "limits": "There is no silicon channel, gate metal or fixed charge, and the layer was put at the interface by hand. The potentials have no explicit long-range electrostatics. PET-MAD's energies favour large dipoles more than r²SCAN's do, so it probably exaggerates differences between layers. The slab's free faces can set its gap. The melt's height is fixed by an assumed volume for each oxide, which the added thickness mostly repeats.", "note": "This is one small glass. Its step scatters from glass to glass by 0.6 to 1.2 V, depending on the layer, so only the mean of many is a prediction. A state's shares are as the DFT code divides it among the atoms, and another division would give other shares.", "zero_of_the_shifts": "The blank only adds HfO₂ to HfO₂, which should shift nothing, yet its vacuum step lies 0.26 ± 0.05 V from that of the stack with no layer, for an unknown cause. So the zero of these shifts is unsure by about that much, and those from the blank were mostly more negative than the measured ones.", "threshold_shift_of_all_cells_V": {"mean": -0.614, "standard_error": 0.08, "cells": 126, "mean_from_the_stack_with_no_layer": -0.355}, "r2SCAN": {"vacuum_step_hafnia_less_silica_eV": 0.523, "slab_gap_eV": 1.973, "highest_filled_state_shares": {"Si": 0.0, "O": 0.93, "Hf": 0.07, "W": 0.0, "Na": 0.0}, "lowest_empty_state_shares": {"Si": 0.03, "O": 0.39, "Hf": 0.0, "W": 0.58, "Na": 0.0}, "threshold_shift_V": -2.44, "largest_force_left_eV_per_angstrom": 0.093, "dopants": {"Na": {"effective_coordination_number": 4.32, "oxygen_bond_angstrom": 2.36, "share_of_its_oxygens_on_Si": 0.56, "share_of_its_oxygens_on_Hf": 0.22}, "W": {"effective_coordination_number": 4.45, "oxygen_bond_angstrom": 1.831, "share_of_its_oxygens_on_Si": 0.38, "share_of_its_oxygens_on_Hf": 0.31}}, "Si_O_Si_bridges": 41, "oxygens_on_one_Si": 14, "O_O_bonds": 0}, "structure_from_the_learned_potentials": {"cell_angstrom": [10.5, 10.5, 30.0], "elements": "Si Si O O Si O Si O O O O O Si O O O Si O O O O Si O O Si O O O O O Si O O O O O O Si O O Si O O O Si O O O O O O Si O Si O O O Si O Si Si O Si Si Si Si Si O Si O Si O O O O Hf O Hf O O Hf O O Hf Hf Hf O Hf Hf O Hf O O O O O O O O Hf Hf O O O Hf Hf O Hf O O O O O Hf O O Hf Hf O O O Hf O O O O O Hf O O O Hf Hf O O O O Hf Hf Hf O O O O O O O O W O O O W O W O O O Na Na W O O O O O O O W W O", "tags": "111011001010100101001111001110011000111011100111001000000111101000000110222122221111121121111222212122212212221121122211112111211122212211212121111111111111111111111111111", "positions_angstrom": [[3.635, 7.423, 12.182], [0.504, 3.238, 12.855], [8.11, 9.622, 10.466], [8.092, 8.083, 7.812], [0.015, 1.894, 8.767], [2.412, 10.241, 12.992], [3.524, 4.917, 7.837], [3.116, 3.634, 6.893], [2.887, 0.538, 10.572], [4.098, 6.416, 5.345], [1.3, 1.949, 13.398], [0.769, 2.7, 5.916], [2.048, 9.949, 11.47], [2.774, 8.664, 6.315], [2.64, 6.227, 7.478], [0.462, 9.91, 11.042], [5.498, 5.743, 5.977], [9.481, 2.718, 12.458], [1.29, 6.825, 5.389], [4.812, 10.078, 5.909], [8.256, 5.141, 13.469], [2.836, 4.511, 11.036], [10.259, 2.27, 10.278], [5.877, 7.946, 9.077], [6.309, 0.128, 6.103], [5.06, 5.32, 7.484], [8.295, 5.154, 16.237], [3.068, 6.05, 11.504], [3.041, 4.63, 9.387], [6.863, 2.955, 7.547], [2.055, 2.389, 6.872], [5.044, 1.756, 9.195], [4.753, 2.16, 16.249], [10.346, 6.828, 7.731], [1.585, 2.335, 8.43], [8.13, 5.674, 8.825], [0.528, 4.343, 17.465], [9.708, 9.644, 10.004], [7.668, 2.043, 9.891], [6.619, 6.899, 5.921], [2.506, 1.041, 13.926], [10.037, 0.267, 8.77], [3.657, 7.384, 13.766], [3.594, 10.123, 8.344], [2.75, 7.057, 6.084], [8.718, 4.38, 10.818], [4.001, 3.594, 11.63], [7.557, 6.965, 10.924], [6.418, 1.572, 5.344], [9.166, 7.465, 5.49], [0.493, 4.227, 14.162], [3.431, 10.082, 6.738], [10.021, 4.987, 5.979], [7.791, 7.989, 6.204], [2.642, 0.963, 6.374], [6.151, 4.342, 5.37], [6.517, 0.387, 7.688], [8.473, 5.834, 17.677], [5.191, 7.794, 11.736], [4.215, 0.412, 9.644], [8.861, 2.782, 10.902], [9.66, 3.036, 7.899], [7.573, 5.412, 10.393], [9.029, 7.041, 8.651], [10.364, 6.546, 6.12], [6.956, 3.012, 5.913], [6.589, 1.735, 8.574], [8.534, 3.008, 5.517], [9.867, 3.431, 6.324], [1.399, 3.988, 11.639], [5.503, 3.913, 12.161], [7.341, 9.453, 5.651], [5.843, 7.474, 24.65], [8.236, 9.223, 22.642], [3.036, 0.474, 24.597], [0.124, 7.823, 19.287], [5.514, 2.224, 22.839], [9.652, 0.47, 23.128], [5.843, 0.474, 24.65], [2.986, 9.225, 22.64], [4.513, 6.549, 15.438], [0.523, 9.072, 17.536], [1.683, 4.145, 20.37], [0.021, 3.549, 19.4], [7.574, 2.424, 20.375], [6.987, 9.223, 24.227], [9.426, 0.297, 21.049], [2.923, 2.379, 20.542], [4.401, 7.474, 23.123], [9.54, 7.034, 17.709], [7.77, 9.452, 20.644], [0.331, 6.355, 15.636], [6.44, 2.869, 18.707], [5.514, 5.723, 22.838], [2.985, 2.225, 22.641], [0.594, 0.471, 24.653], [2.985, 5.727, 22.641], [6.969, 3.141, 15.033], [8.284, 3.975, 24.602], [5.387, 7.283, 18.922], [1.739, 5.721, 24.228], [5.843, 3.975, 24.652], [0.264, 9.222, 22.84], [5.497, 4.859, 13.493], [6.988, 5.723, 24.228], [1.739, 2.222, 24.228], [4.366, 5.479, 18.894], [6.988, 2.223, 24.228], [0.593, 3.972, 24.656], [3.034, 3.974, 24.596], [4.016, 7.447, 20.883], [1.705, 6.718, 19.471], [8.235, 2.225, 22.644], [10.353, 0.352, 19.217], [6.775, 0.614, 20.589], [3.035, 7.474, 24.599], [9.651, 7.472, 23.128], [4.402, 3.975, 23.124], [3.874, 0.605, 20.974], [9.428, 3.949, 21.04], [2.52, 0.53, 15.483], [7.94, 5.74, 20.581], [0.263, 5.722, 22.841], [4.936, 7.667, 16.946], [3.001, 0.14, 18.234], [9.505, 7.33, 20.91], [0.263, 2.222, 22.843], [5.03, 3.727, 17.79], [2.769, 5.628, 16.0], [9.143, 2.057, 19.055], [0.595, 7.472, 24.653], [1.74, 9.22, 24.227], [9.651, 3.971, 23.129], [6.833, 7.544, 20.494], [8.284, 7.474, 24.603], [8.284, 0.472, 24.601], [1.076, 1.776, 20.071], [3.047, 5.628, 20.481], [4.403, 0.475, 23.125], [3.276, 9.363, 20.287], [5.514, 9.225, 22.837], [1.233, 9.436, 19.983], [8.235, 5.726, 22.643], [4.887, 9.144, 19.195], [6.133, 2.514, 12.688], [3.928, 1.785, 13.761], [5.44, 4.894, 16.21], [8.988, 4.92, 18.919], [10.465, 8.195, 15.985], [0.956, 8.879, 14.769], [4.126, 3.911, 21.036], [9.86, 8.009, 9.72], [5.632, 1.955, 14.567], [6.498, 6.811, 14.817], [6.434, 8.523, 10.558], [5.364, 10.084, 10.467], [7.065, 6.248, 18.351], [6.199, 4.678, 10.852], [1.669, 7.154, 9.501], [6.709, 8.971, 15.842], [1.244, 4.691, 15.851], [3.32, 2.713, 18.424], [8.936, 9.368, 19.041], [6.263, 0.368, 14.652], [6.816, 4.223, 20.875], [2.673, 8.446, 11.274], [8.857, 8.692, 15.556], [2.181, 3.094, 15.943], [2.553, 1.417, 17.115], [7.129, 5.09, 14.739], [0.833, 1.448, 17.534]]}, "structure_after_r2SCAN": {"cell_angstrom": [10.5, 10.5, 30.0], "elements": "Si Si O O Si O Si O O O O O Si O O O Si O O O O Si O O Si O O O O O Si O O O O O O Si O O Si O O O Si O O O O O O Si O Si O O O Si O Si Si O Si Si Si Si Si O Si O Si O O O O Hf O Hf O O Hf O O Hf Hf Hf O Hf Hf O Hf O O O O O O O O Hf Hf O O O Hf Hf O Hf O O O O O Hf O O Hf Hf O O O Hf O O O O O Hf O O O Hf Hf O O O O Hf Hf Hf O O O O O O O O W O O O W O W O O O Na Na W O O O O O O O W W O", "tags": "111011001010100101001111001110011000111011100111001000000111101000000110222122221111121121111222212122212212221121122211112111211122212211212121111111111111111111111111111", "positions_angstrom": [[3.466, 7.553, 11.962], [0.353, 3.425, 12.722], [8.03, 9.661, 10.362], [8.092, 8.083, 7.812], [0.006, 1.902, 8.77], [2.347, 10.426, 12.872], [3.524, 4.917, 7.837], [3.116, 3.634, 6.893], [2.781, 0.689, 10.462], [4.098, 6.416, 5.345], [1.286, 2.226, 13.215], [0.769, 2.7, 5.916], [1.946, 10.101, 11.374], [2.774, 8.664, 6.315], [2.64, 6.227, 7.478], [0.35, 10.03, 11.01], [5.498, 5.743, 5.977], [9.362, 2.766, 12.426], [1.29, 6.825, 5.389], [4.812, 10.078, 5.909], [7.902, 5.681, 13.157], [2.664, 4.614, 10.935], [10.167, 2.302, 10.257], [5.788, 8.13, 8.923], [6.309, 0.128, 6.103], [5.06, 5.32, 7.484], [7.862, 5.78, 15.911], [2.874, 6.189, 11.288], [2.958, 4.618, 9.316], [6.863, 2.955, 7.547], [2.055, 2.389, 6.872], [5.012, 1.797, 9.125], [4.511, 2.726, 16.001], [10.346, 6.828, 7.731], [1.585, 2.335, 8.43], [8.13, 5.674, 8.825], [0.061, 4.83, 17.133], [9.635, 9.684, 9.962], [7.606, 2.011, 9.891], [6.619, 6.899, 5.921], [2.441, 1.263, 13.758], [10.008, 0.29, 8.716], [3.306, 7.634, 13.523], [3.594, 10.123, 8.344], [2.75, 7.057, 6.084], [8.521, 4.378, 10.818], [3.81, 3.692, 11.537], [7.443, 7.046, 10.777], [6.418, 1.572, 5.344], [9.166, 7.465, 5.49], [0.235, 4.536, 13.904], [3.431, 10.082, 6.738], [10.021, 4.987, 5.979], [7.791, 7.989, 6.204], [2.642, 0.963, 6.374], [6.151, 4.342, 5.37], [6.517, 0.387, 7.688], [7.981, 6.489, 17.336], [5.044, 7.8, 11.537], [4.155, 0.491, 9.623], [8.752, 2.794, 10.885], [9.66, 3.036, 7.899], [7.453, 5.464, 10.341], [9.029, 7.041, 8.651], [10.364, 6.546, 6.12], [6.956, 3.012, 5.913], [6.589, 1.735, 8.574], [8.534, 3.008, 5.517], [9.867, 3.431, 6.324], [1.19, 4.168, 11.461], [5.33, 4.063, 11.966], [7.341, 9.453, 5.651], [5.251, 8.143, 24.296], [7.644, 9.892, 22.289], [2.444, 1.142, 24.244], [-0.392, 8.468, 18.902], [4.922, 2.893, 22.485], [9.06, 1.139, 22.774], [5.251, 1.143, 24.296], [2.394, 9.894, 22.287], [4.124, 7.076, 15.294], [0.084, 9.568, 17.054], [1.125, 4.794, 20.048], [-0.537, 4.198, 19.091], [7.04, 3.084, 20.072], [6.395, 9.892, 23.874], [8.835, 0.96, 20.693], [2.354, 3.034, 20.215], [3.809, 8.143, 22.77], [9.131, 7.597, 17.299], [7.19, 10.108, 20.282], [0.001, 6.794, 15.236], [5.91, 3.492, 18.41], [4.922, 6.392, 22.484], [2.393, 2.894, 22.287], [0.002, 1.139, 24.3], [2.393, 6.396, 22.287], [6.751, 3.682, 14.834], [7.692, 4.644, 24.248], [4.871, 7.934, 18.683], [1.147, 6.39, 23.874], [5.251, 4.644, 24.298], [-0.328, 9.891, 22.486], [5.223, 5.117, 13.196], [6.396, 6.392, 23.875], [1.146, 2.89, 23.874], [3.857, 6.109, 18.552], [6.396, 2.892, 23.875], [0.001, 4.641, 24.302], [2.442, 4.642, 24.242], [3.437, 8.096, 20.506], [1.156, 7.328, 19.07], [7.643, 2.894, 22.29], [9.754, 1.014, 18.896], [6.22, 1.274, 20.266], [2.443, 8.143, 24.246], [9.059, 8.14, 22.775], [3.81, 4.644, 22.77], [3.311, 1.267, 20.639], [8.846, 4.594, 20.698], [2.266, 0.892, 15.332], [7.413, 6.398, 20.236], [-0.329, 6.39, 22.488], [4.486, 8.318, 16.687], [2.474, 0.694, 18.05], [8.97, 7.977, 20.526], [-0.329, 2.891, 22.489], [4.504, 4.303, 17.498], [2.409, 6.051, 15.86], [8.587, 2.72, 18.712], [0.003, 8.14, 24.299], [1.148, 9.889, 23.873], [9.059, 4.64, 22.775], [6.285, 8.177, 20.224], [7.692, 8.143, 24.249], [7.692, 1.141, 24.247], [0.514, 2.438, 19.673], [2.496, 6.275, 20.117], [3.811, 1.144, 22.771], [2.737, 10.047, 19.917], [4.921, 9.893, 22.484], [0.659, 10.082, 19.602], [7.643, 6.394, 22.289], [4.45, 9.812, 18.937], [6.06, 2.756, 12.54], [3.907, 1.884, 13.589], [5.072, 5.431, 15.933], [8.445, 5.548, 18.564], [10.045, 8.65, 15.55], [0.504, 9.33, 14.304], [3.563, 4.559, 20.673], [9.838, 8.049, 9.701], [5.513, 2.363, 14.493], [6.019, 7.299, 14.459], [6.333, 8.599, 10.445], [5.281, 10.177, 10.489], [6.62, 7.049, 17.993], [6.008, 4.793, 10.63], [1.607, 7.243, 9.428], [6.435, 9.423, 15.9], [0.874, 5.165, 15.584], [2.809, 3.246, 18.11], [8.38, 10.003, 18.654], [6.286, 0.879, 14.832], [6.264, 4.899, 20.512], [2.573, 8.623, 11.063], [8.424, 9.047, 15.073], [1.826, 3.526, 15.71], [2.016, 1.919, 16.857], [6.74, 5.61, 14.407], [0.279, 1.877, 17.119]]}, "run_times": ["melt and quench of 2 cells with the learned potential PET-MAD, 64 runs (171 atoms): 2,325 to 6,696 s each on 4 vCPUs (AMD EPYC, Intel Xeon).", "r²SCAN relaxation, 127 runs (171 atoms): 141 to 1,203 s each on 16 vCPUs (AMD EPYC, Intel Xeon).", "HSE06 single point, 4 runs (171 atoms): 728 to 1,085 s each on 16 vCPUs (AMD EPYC, Intel Xeon)."]}